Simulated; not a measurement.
{"material": "amorphous SiO₂/largely crystalline HfO₂ with an oxide layer of 50% Li and 50% Ti", "family": "dipole layers between amorphous silica and largely crystalline hafnia", "design": {"dopant": "Li", "codopant": "Ti", "share": 50}, "added_cations_1e14_per_cm2": {"Li": 3.63, "Ti": 3.63}, "method": "Learned potentials made this structure. NEP89 quenched the two films, and PET-MAD relaxed them, and then, with every mass set to 25 u, melted the middle of the stack at 5000 K, held it at 3200 K for 4.5 ps, cooled it to 1400 K in 9 ps and then to 100 K, and relaxed it. r²SCAN at 500 eV (PAW, Γ point, dipole correction) then relaxed it for up to 12 steps, towards 0.12 eV/Å. Atoms tagged 0 stayed where the potentials put them, and those tagged 2 moved as one body. The undoped stacks' and crystalline oxides' values were calculated beforehand in the DFT code, with the same PAW files. A threshold shift is the vacuum step of a blank, which is the same stack with a layer of HfO₂, less this stack's.", "check_against_measurements": "This method missed its check: for six elements, differences between mean shifts were 0.32 V off, where 0.25 was allowed and predicting no change gives 0.44. That supports a large change's direction, and not its size. The other quantities are unchecked. No measured shift was compared for Li. Measured with Ti alone, in other stacks: about +0.25 V for 1 nm of its oxide (Maeng et al., Applied Physics Letters 96, 082905, 2010).", "limits": "There is no silicon channel, gate metal or fixed charge, and the layer was put at the interface by hand. The potentials have no explicit long-range electrostatics. PET-MAD's energies favour large dipoles more than r²SCAN's do, so it probably exaggerates differences between layers. The slab's free faces can set its gap. The melt's height is fixed by an assumed volume for each oxide, which the added thickness mostly repeats.", "note": "This is one small glass. Its step scatters from glass to glass by 0.6 to 1.2 V, depending on the layer, so only the mean of many is a prediction. A state's shares are as the DFT code divides it among the atoms, and another division would give other shares.", "zero_of_the_shifts": "The blank only adds HfO₂ to HfO₂, which should shift nothing, yet its vacuum step lies 0.26 ± 0.05 V from that of the stack with no layer, for an unknown cause. So the zero of these shifts is unsure by about that much, and those from the blank were mostly more negative than the measured ones.", "threshold_shift_of_all_cells_V": {"mean": -0.652, "standard_error": 0.075, "cells": 128, "mean_from_the_stack_with_no_layer": -0.387}, "r2SCAN": {"vacuum_step_hafnia_less_silica_eV": -1.276, "slab_gap_eV": 3.761, "highest_filled_state_shares": {"O": 0.95, "Si": 0.02, "Hf": 0.01, "Ti": 0.01, "Li": 0.0}, "lowest_empty_state_shares": {"O": 0.22, "Si": 0.01, "Hf": 0.04, "Ti": 0.73, "Li": 0.0}, "threshold_shift_V": -0.014, "largest_force_left_eV_per_angstrom": 0.263, "dopants": {"Li": {"effective_coordination_number": 3.32, "oxygen_bond_angstrom": 1.957, "share_of_its_oxygens_on_Si": 0.57, "share_of_its_oxygens_on_Hf": 0.64}, "Ti": {"effective_coordination_number": 4.01, "oxygen_bond_angstrom": 1.85, "share_of_its_oxygens_on_Si": 0.35, "share_of_its_oxygens_on_Hf": 0.71}}, "Si_O_Si_bridges": 41, "oxygens_on_one_Si": 14, "O_O_bonds": 0}, "structure_from_the_learned_potentials": {"cell_angstrom": [10.5, 10.5, 28.0], "elements": "O Si O Si O O O Si Si Si Si O O O O O O O Si O O O O O O O O Si Si O O O Si Si Si Si O O O O O Si O Si Si O O Si O O O Si Si Si O O Si O O O O O O O O O O Si Si O O Si O O O Hf Hf O O O O Hf Hf O O Hf O O O Hf Hf O Hf O O O O O O Hf Hf Hf O Hf Hf O O O O O O O O O Hf Hf Hf O O O O Hf Hf O O O Hf O O Hf O Hf Hf O Hf O O O O Hf O O O O O O O Ti Ti O Ti O O Li O O Li O Li Li O Ti", "tags": "000111001000100001110011001000101100001100001110000111111100111110111110122111221122221221111121112222111211111111122221222222111121212122122222111111111111111111", "positions_angstrom": [[5.39, 8.342, 5.738], [2.246, 3.444, 5.821], [2.34, 6.485, 7.805], [2.192, 8.868, 11.422], [8.975, 5.258, 10.511], [6.144, 8.509, 12.857], [1.194, 2.421, 5.104], [0.856, 8.887, 6.32], [7.574, 5.082, 9.842], [4.861, 2.137, 6.436], [2.404, 6.354, 6.176], [0.125, 1.775, 7.429], [9.661, 9.203, 10.292], [1.341, 10.381, 5.882], [5.27, 7.155, 8.053], [6.27, 3.005, 6.448], [5.158, 4.375, 8.296], [4.108, 3.275, 10.557], [1.535, 1.409, 11.064], [2.112, 6.678, 13.16], [3.773, 2.955, 5.529], [7.704, 4.504, 8.332], [8.695, 7.749, 12.339], [3.48, 4.578, 12.591], [3.962, 6.274, 5.808], [1.108, 8.76, 7.917], [2.436, 7.958, 10.09], [6.443, 4.4, 7.301], [5.823, 9.786, 6.351], [7.312, 9.922, 5.762], [7.462, 10.476, 10.206], [1.628, 7.661, 5.581], [10.464, 6.301, 15.729], [6.538, 1.082, 10.919], [0.986, 2.712, 8.409], [5.941, 8.342, 8.909], [6.418, 5.698, 6.308], [5.719, 9.681, 7.98], [2.071, 10.398, 10.969], [0.794, 8.523, 12.151], [4.353, 1.982, 7.987], [0.433, 1.247, 5.925], [5.031, 0.62, 5.878], [8.786, 10.09, 6.315], [9.739, 8.93, 11.92], [5.265, 8.364, 10.355], [3.587, 8.782, 12.317], [1.553, 7.498, 8.819], [9.752, 8.802, 6.052], [9.444, 0.815, 5.463], [1.853, 4.984, 5.486], [3.798, 3.048, 12.208], [0.058, 5.138, 10.109], [5.105, 9.125, 11.78], [10.496, 1.625, 11.428], [2.438, 2.152, 12.202], [7.481, 7.742, 13.448], [7.303, 1.726, 12.144], [0.121, 3.906, 9.056], [8.699, 10.322, 7.93], [7.566, 8.162, 9.028], [6.287, 5.423, 10.584], [3.075, 6.433, 15.779], [0.349, 6.571, 9.394], [1.782, 1.951, 9.565], [2.088, 3.343, 7.42], [0.904, 4.862, 11.426], [8.418, 9.548, 9.324], [4.896, 2.964, 9.176], [5.254, 0.215, 11.471], [6.224, 2.214, 9.775], [5.295, 6.881, 6.451], [7.482, 1.045, 15.079], [7.79, 0.591, 22.892], [7.462, 9.341, 21.079], [5.147, 6.02, 18.665], [5.979, 2.505, 14.963], [6.234, 6.414, 17.015], [10.23, 0.596, 22.841], [4.933, 9.348, 20.883], [3.27, 5.57, 18.172], [9.155, 1.651, 12.865], [1.099, 4.091, 21.368], [2.539, 4.09, 22.894], [4.98, 7.596, 22.841], [8.935, 5.841, 22.468], [5.779, 4.108, 19.122], [7.79, 4.091, 22.896], [2.212, 2.341, 21.08], [9.925, 2.592, 18.783], [7.718, 7.756, 16.873], [10.477, 5.447, 14.334], [3.077, 4.481, 16.443], [6.241, 0.646, 19.295], [2.54, 0.59, 22.894], [10.203, 1.642, 14.548], [8.818, 4.237, 18.647], [1.52, 9.401, 17.554], [7.462, 2.343, 21.08], [3.684, 5.841, 22.469], [3.685, 9.34, 22.468], [6.349, 4.093, 21.369], [0.966, 7.475, 19.152], [10.085, 5.684, 18.802], [10.304, 9.187, 18.614], [2.212, 9.341, 21.079], [8.872, 6.136, 16.052], [9.011, 7.473, 18.46], [4.884, 2.461, 13.241], [9.345, 10.118, 12.911], [0.819, 4.104, 19.318], [3.285, 2.75, 17.739], [3.788, 0.416, 18.705], [0.562, 7.783, 15.805], [5.032, 2.245, 18.663], [1.098, 0.591, 21.368], [8.936, 2.342, 22.469], [10.23, 4.097, 22.838], [10.184, 2.348, 20.884], [8.481, 1.558, 17.907], [7.79, 7.591, 22.893], [1.1, 7.592, 21.366], [8.935, 9.341, 22.468], [2.539, 7.59, 22.892], [10.184, 9.35, 20.882], [10.183, 5.85, 20.882], [5.199, 9.403, 18.773], [4.813, 4.012, 15.743], [0.609, 0.652, 19.178], [2.206, 7.376, 17.342], [2.212, 5.84, 21.079], [2.142, 0.888, 17.721], [6.349, 7.591, 21.368], [3.913, 8.028, 18.129], [6.349, 0.591, 21.367], [6.436, 9.413, 17.152], [7.462, 5.84, 21.082], [10.231, 7.596, 22.838], [6.217, 7.66, 19.322], [3.685, 2.34, 22.47], [4.934, 2.347, 20.885], [4.98, 4.095, 22.84], [4.98, 0.593, 22.84], [4.933, 5.85, 20.884], [7.374, 3.877, 15.088], [2.295, 0.903, 15.716], [0.664, 2.374, 17.134], [1.138, 2.211, 15.35], [1.677, 5.096, 13.115], [5.852, 1.707, 16.874], [8.532, 4.902, 14.153], [7.194, 6.152, 13.682], [8.981, 3.721, 12.961], [9.726, 9.338, 15.107], [0.769, 5.607, 17.023], [1.959, 3.8, 14.826], [4.527, 5.425, 11.118], [9.023, 9.626, 17.064], [3.249, 7.493, 14.235], [6.106, 5.377, 15.46], [7.902, 8.359, 14.883], [7.514, 0.53, 16.819]]}, "structure_after_r2SCAN": {"cell_angstrom": [10.5, 10.5, 28.0], "elements": "O Si O Si O O O Si Si Si Si O O O O O O O Si O O O O O O O O Si Si O O O Si Si Si Si O O O O O Si O Si Si O O Si O O O Si Si Si O O Si O O O O O O O O O O Si Si O O Si O O O Hf Hf O O O O Hf Hf O O Hf O O O Hf Hf O Hf O O O O O O Hf Hf Hf O Hf Hf O O O O O O O O O Hf Hf Hf O O O O Hf Hf O O O Hf O O Hf O Hf Hf O Hf O O O O Hf O O O O O O O Ti Ti O Ti O O Li O O Li O Li Li O Ti", "tags": "000111001000100001110011001000101100001100001110000111111100111110111110122111221122221221111121112222111211111111122221222222111121212122122222111111111111111111", "positions_angstrom": [[5.39, 8.342, 5.738], [2.246, 3.444, 5.821], [2.34, 6.485, 7.805], [2.168, 8.732, 11.572], [8.955, 5.194, 10.539], [6.114, 8.633, 12.814], [1.194, 2.421, 5.104], [0.856, 8.887, 6.32], [7.553, 5.043, 9.853], [4.861, 2.137, 6.436], [2.404, 6.354, 6.176], [0.125, 1.775, 7.429], [9.751, 9.3, 10.188], [1.341, 10.381, 5.882], [5.27, 7.155, 8.053], [6.27, 3.005, 6.448], [5.158, 4.375, 8.296], [4.017, 3.192, 10.44], [1.488, 1.379, 11.089], [2.489, 7.085, 12.45], [3.773, 2.955, 5.529], [7.704, 4.504, 8.332], [8.591, 7.903, 12.036], [3.502, 4.734, 12.321], [3.962, 6.274, 5.808], [1.108, 8.76, 7.917], [2.389, 8.021, 10.081], [6.443, 4.4, 7.301], [5.823, 9.786, 6.351], [7.312, 9.922, 5.762], [7.547, 10.586, 10.213], [1.628, 7.661, 5.581], [10.705, 6.788, 15.363], [6.652, 1.248, 10.863], [0.986, 2.712, 8.409], [5.941, 8.342, 8.909], [6.418, 5.698, 6.308], [5.719, 9.681, 7.98], [1.927, 10.346, 11.121], [0.668, 8.57, 12.25], [4.353, 1.982, 7.987], [0.433, 1.247, 5.925], [5.031, 0.62, 5.878], [8.786, 10.09, 6.315], [9.707, 9.066, 11.809], [5.239, 8.456, 10.344], [3.648, 9.095, 12.325], [1.553, 7.498, 8.819], [9.752, 8.802, 6.052], [9.444, 0.815, 5.463], [1.853, 4.984, 5.486], [3.753, 3.152, 12.064], [0.018, 5.165, 10.051], [5.125, 9.323, 11.72], [10.475, 1.762, 11.446], [2.398, 2.235, 12.219], [7.52, 7.905, 13.255], [7.414, 2.056, 11.998], [0.121, 3.906, 9.056], [8.699, 10.322, 7.93], [7.56, 8.208, 9.073], [6.267, 5.454, 10.564], [3.217, 6.799, 15.252], [0.296, 6.586, 9.33], [1.739, 1.899, 9.567], [2.088, 3.343, 7.42], [0.93, 4.986, 11.354], [8.431, 9.593, 9.326], [4.901, 2.97, 9.138], [5.372, 0.392, 11.424], [6.29, 2.326, 9.691], [5.295, 6.881, 6.451], [7.815, 1.543, 14.695], [8.126, 1.08, 22.38], [7.798, 9.83, 20.567], [5.395, 6.49, 18.186], [6.115, 2.91, 14.636], [6.466, 6.811, 16.549], [10.567, 1.085, 22.329], [5.269, 9.837, 20.37], [3.521, 6.06, 17.691], [9.172, 1.77, 12.937], [1.435, 4.58, 20.855], [2.875, 4.579, 22.382], [5.316, 8.085, 22.329], [9.272, 6.33, 21.955], [6.078, 4.595, 18.623], [8.126, 4.58, 22.384], [2.548, 2.83, 20.568], [10.305, 3.065, 18.264], [7.907, 8.187, 16.61], [10.683, 6.074, 13.917], [3.135, 4.848, 16.078], [6.586, 1.114, 18.781], [2.876, 1.079, 22.382], [10.648, 1.363, 14.321], [9.132, 4.666, 18.234], [1.882, 9.905, 17.075], [7.798, 2.832, 20.568], [4.02, 6.33, 21.956], [4.021, 9.829, 21.955], [6.685, 4.582, 20.857], [1.301, 7.944, 18.638], [10.342, 6.155, 18.302], [10.648, 9.655, 18.113], [2.548, 9.83, 20.567], [9.182, 6.454, 15.867], [9.318, 7.97, 18.105], [4.918, 2.654, 13.039], [9.211, 10.248, 12.758], [1.151, 4.589, 18.788], [3.552, 3.244, 17.421], [4.088, 0.908, 18.311], [0.717, 8.292, 15.542], [5.332, 2.735, 18.219], [1.435, 1.08, 20.856], [9.272, 2.831, 21.957], [10.567, 4.586, 22.326], [10.521, 2.838, 20.371], [8.789, 2.076, 17.442], [8.126, 8.08, 22.381], [1.436, 8.081, 20.854], [9.271, 9.83, 21.956], [2.876, 8.079, 22.38], [10.52, 9.84, 20.37], [10.519, 6.339, 20.37], [5.469, 9.897, 18.283], [4.873, 4.387, 15.307], [0.928, 1.145, 18.678], [2.517, 7.844, 16.857], [2.548, 6.329, 20.567], [2.486, 1.373, 17.256], [6.685, 8.081, 20.856], [4.242, 8.486, 17.6], [6.685, 1.08, 20.855], [6.702, 9.871, 16.687], [7.798, 6.33, 20.569], [10.567, 8.086, 22.326], [6.56, 8.141, 18.776], [4.021, 2.83, 21.957], [5.27, 2.836, 20.373], [5.316, 4.584, 22.328], [5.317, 1.082, 22.328], [5.269, 6.339, 20.372], [7.488, 4.281, 15.066], [2.834, 1.434, 15.278], [1.014, 2.797, 16.554], [1.478, 2.43, 14.733], [1.837, 5.514, 12.826], [6.037, 2.05, 16.426], [8.715, 5.202, 14.159], [7.296, 6.308, 13.517], [9.343, 3.821, 13.273], [10.114, 9.866, 14.726], [1.09, 6.033, 16.562], [2.015, 4.224, 14.412], [4.514, 5.751, 11.014], [9.268, 10.104, 16.675], [3.697, 7.731, 13.743], [6.175, 5.75, 15.084], [8.069, 8.556, 14.622], [7.832, 0.979, 16.447]]}, "run_times": ["melt and quench of 2 cells with the learned potential PET-MAD, 64 runs (162 atoms): 2,114 to 5,623 s each on 4 vCPUs (AMD EPYC, Intel Xeon).", "r²SCAN relaxation, 128 runs (162 atoms): 72 to 1,006 s each on 16 vCPUs (AMD EPYC, Intel Xeon).", "HSE06 single point, 4 runs (162 atoms): 407 to 1,090 s each on 16 vCPUs (AMD EPYC, Intel Xeon)."]}